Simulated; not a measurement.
{"fragment": "COH", "formula": "CHO", "face": "Ru(10-15)", "about": "Part of a network of reactions for the thermal atomic layer deposition of Ru on itself. The slab was cut from the crystal at rev-vdW-DF2's lattice (a = 2.711, c = 4.276 Å), and is 7.2 Å thick, with its lowest 50% of atoms held. It has narrow (0001) terraces, between steps of both close-packed sorts. In rev-vdW-DF2's tests of this slab with Cl, CO and an adatom, a finer k-mesh than the energies' moved an energy of adsorption by up to 0.01 eV (0.6%), a wider cell (where the site was the same) by 0.01 eV (0.6%), and more held layers by 0.13 eV (7.0%), where the percentages are of those energies' mean size.", "method": "Plane-wave PAW DFT. rev-vdW-DF2 made the structures and vibrations, from starts that learned potentials proposed, and r²SCAN+rVV10, optB88-vdW and RPBE are single points on those structures. optB88-vdW is close kin to rev-vdW-DF2, so their agreement shows little, and RPBE has no dispersion, so it binds large fragments too weakly. A star marks what is adsorbed. Each fragment is alone in its cell on a clean face, where a film that grows is crowded and rough. Energies are electronic, with no zero-point energy unless they say so. The slab is Ru80, with its lowest 40 atoms held, in a cell of 1.35 nm² by 22.5 Å, with a dipole correction. Its k-mesh is 2×2 shifted for structures and 3×3 for energies, which are extrapolated from a Gaussian smearing of 0.2 eV. Each energy had a search for lower electronic states. rev-vdW-DF2's also tested for a magnet, and the other methods have spin only where it found one. Free molecules and solids were relaxed in rev-vdW-DF2 too, in cells and meshes of their own, and each method has one cutoff for them and the slab. Atoms count as bonded within 1.22 times the sum of their covalent radii plus 0.1 Å, and hollows of different stacking aren't told apart. Wavenumbers are with the slab held still, so by the reduced mass the stretch of a bond to one of its atoms is too low, by up to about half where that atom is much the lighter.", "search": "The learned potential PET-MAD relaxed 40 starts, which were made by docking it at random sites. It then tried 16 changes to the lowest. Another learned potential relaxed 96 more starts. DFT relaxed 5 of the proposed structures.", "known_errors": ["Against 9 binding energies of H, O and small molecules on Ru, Rh and Ir, derived from measurements, the mean absolute error was 0.33 eV (29% of the mean size) in rev-vdW-DF2, 0.49 (43%) in r²SCAN+rVV10, 0.33 (29%) in optB88-vdW and 0.29 (25%) in RPBE. In rev-vdW-DF2, all of them were too strong. RPBE's error is mostly that of NH₃ and two alkanes, which it binds too weakly or not at all. In rev-vdW-DF2, 7 differences between them of over 0.2 eV (0.61 on average) were 25% off, and 100% had the right sign. So rev-vdW-DF2 missed our pass mark (0.2 eV and 25%, with differences under 50% off and 85% right in sign). Trends between faces are barely tested. No measured case had a halogen, a precursor or a large ligand, or was on Mo or a compound.", "A random 75 early fragments were searched again, about three times as hard and from another seed. In rev-vdW-DF2 that found a state over 0.1 eV lower (3% of a mean formation energy) in 6 of them, by at most 0.8 eV. The larger ones among them had had about 50 to 65 starts on PET-MAD, where later ones have 112."], "formation_energy_eV": {"reaction": "CH4(g) + H2O(g) → COH* + 2.5 H2(g)", "rev-vdW-DF2": 0.94, "r²SCAN+rVV10": 1.01, "optB88-vdW": 1.03, "RPBE": 1.68, "range": "0.74 eV, 64% of their mean size (0.09 eV without RPBE)", "signs": "agree"}, "in_rev-vdW-DF2": {"bonded": "C to 4 Ru", "bonds_to_the_slab_Å": {"C1–Ru(s)": [2.14, 2.15, 2.16, 2.18]}, "own_bonds_Å": {"C1–O2": 1.38, "O2–H3": 0.98}, "bader_charge_e": -0.52, "bader_charges_e": {"C1": -0.01, "O2": -1.07, "H3": 0.56}, "work_function_eV": {"clean": 4.87, "with_it": 4.83}, "d_band_centre_of_the_bonded_atoms_when_clean_eV": -1.42, "largest_move_of_a_slab_atom_Å": 0.04, "wavenumbers_cm-1": "111 157 256 315 373 401 1001 1166 3504", "poses_and_their_eV_above_it_on_the_structures_mesh": [["C to 4 Ru", 0.0], ["C to 3 Ru", 0.06], ["C to 3 Ru", 0.11]], "structure_Å": "C1 0.00 0.00 0.15; O2 -0.65 -0.05 1.37; H3 -0.88 -0.98 1.57; Ru(s) -0.74 1.29 -1.45; Ru(s) -0.44 -1.39 -1.44; Ru(s) 1.48 1.52 -0.14; Ru(s) 1.79 -1.15 -0.14"}, "run_times": ["a search for a fragment's poses with the learned potential PET-MAD (83 atoms): 185 s on 16 vCPUs (AMD EPYC).", "relaxations with a learned potential, and not DFT (83 atoms): 14 s on one shared H100.", "rev-vdW-DF2 relaxation of a slab, 6 runs (80 to 83 atoms): 45 to 612 s each on 16 vCPUs (AMD EPYC, Intel Xeon).", "rev-vdW-DF2 single point on a slab, with a search for lower electronic states, 4 runs (80 to 83 atoms): 29 to 525 s each on 16 vCPUs (AMD EPYC, Intel Xeon).", "r²SCAN+rVV10 single point on a slab, with a search for lower electronic states, 2 runs (80 to 83 atoms): 156 to 245 s each on 16 vCPUs (AMD EPYC).", "optB88-vdW single point on a slab, with a search for lower electronic states, 2 runs (80 to 83 atoms): 47 to 54 s each on 16 vCPUs (AMD EPYC).", "RPBE single point on a slab, with a search for lower electronic states, 2 runs (80 to 83 atoms): 37 to 68 s each on 16 vCPUs (AMD EPYC).", "rev-vdW-DF2 force constants of an adsorbate by finite differences in the DFT code (83 atoms): 399 s on 16 vCPUs (AMD EPYC)."]}